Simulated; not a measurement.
{"formula": "BaSrHfZrO6", "space_group": "F-43m", "property": "lattice thermal conductivity", "of": {"temperature_K": 300}, "method": {"name": "harmonic phonons by finite displacements in r²SCAN", "program": "Our DFT code for the forces and phonopy 4.13 for the interpolation, with our own scripts for the force constants and sums", "known_error": "In our tests of r²SCAN, 11 of 136 crystals with a measured structure had an imaginary mode, and in 7 crystals whose lowest mode was at 20i to 73i cm⁻¹, VASP's lay within 9 cm⁻¹ of it."}, "notes": ["The values leave out spin–orbit coupling.", "The remaining notes are on the crystal's structure and ground state.", "The gap in r²SCAN is typically 20 to 30% too narrow, by our tests."], "caution": "Some of these results are doubtful; see the notes after them.", "values": {"conductivity_W_per_m_K": null}, "structure": {"cell": {"a": 8.326}, "sites": [["Ba", "4a", 0, 0, 0], ["Sr", "4b", 0.5, 0.5, 0.5], ["Hf", "4c", 0.25, 0.25, 0.25], ["Zr", "4d", 0.75, 0.75, 0.75], ["O", "24g", 0.0009, 0.25, 0.25]], "relaxed_in": "r²SCAN", "starting_structure": "a calculated one from the Materials Project"}, "ground_state": {"method": "r²SCAN", "program": "our DFT code", "energy_above_hull_meV_per_atom": 26, "magnetic_order": "none"}, "notes_on_the_results": {"notes": ["No conductivity was calculated, since the Boltzmann equation needs every phonon to be real.", "There are imaginary modes at 8 of the 8 wavevectors that were calculated. The lowest calculated mode is 131i cm⁻¹ at Γ. It has 100% of its kinetic energy on O. O moves furthest. So the crystal would distort at 0 K, unless zero-point motion prevents it. Heat can make such a structure stable, which harmonic phonons can't show.", "The remaining notes are on the crystal's structure and ground state.", "Another structure of this formula, one from the Materials Project in space group P2_1, lies 14 meV per atom below the crystal."]}, "run_times": {"this_property": ["Our DFT code, r²SCAN single point, 20 runs: from 8 s (10 atoms, 4×4×4 k-mesh) to 24 s (20 atoms, 32 k-points) on 4 vCPUs (AMD EPYC), summing to 6.2 min.", "Our DFT code, r²SCAN single point, 44 runs (40 atoms, 16 k-points): 9 to 25 s each on 16 vCPUs, summing to 11 min.", "Our DFT code, r²SCAN DFPT permittivity and Born charges with their ground state (10 atoms, 4×4×4 k-mesh, further k-points of its own for the field's response): 27 s on 4 vCPUs (Intel Xeon Platinum 8375C).", "phonopy, phonon spectrum and thermal properties from given force constants (10 atoms): 3 s on 4 vCPUs (AMD EPYC).", "phonopy, phonon density of states from given force constants (10 atoms): 3 s on 4 vCPUs (AMD EPYC).", "Together these used 3.4 vCPU-hours."]}}